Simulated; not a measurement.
{"material": "amorphous Hf₅₃Zr₄₇ oxynitride with 13% N", "nominal_atomic_percent": {"Hf": 18.42, "N": 8.48, "O": 56.77, "Zr": 16.33}, "how_its_cells_were_made": "The learned potential PET-MAD-S 1.6 cooled 6 melts of about 99 atoms (starting temperature 4300 to 4500 K) at 95 to 290 K/ps, with its pressure corrected to DFT's, to 45% of their starting temperature, and then to 300 K in a few ps. VASP, in r²SCAN+rVV10 without spin, then relaxed each glass's atoms and volume at 0 K. Springs kept the hot anions from pairing. So fast a quench leaves more disorder than a real glass has, and the composition may really crystallise or unmix.", "cells": 6, "density": {"method": "The volume that VASP's r²SCAN+rVV10 gave after the learned potential's quench.", "known_error": "It was 4% from the measured density (root mean square) in 45 oxide glasses and dense films.", "g_per_cm3": 7.73}, "thermal_conductivity": {"method": "Calculated by the harmonic theory of Allen and Feldman, in r²SCAN+rVV10 without spin, by our plane-wave PAW DFT code. That relaxed each cell's atoms again at its volume, to 0.003 eV/Å, and found its force constants by perturbation theory, at 500 eV and Γ. They were interpolated to 4×4×4 wavevectors, with the long-ranged forces of the Born charges. A mode's diffusivity sums its couplings to the others by the heat flux, and we gave that sum's delta function a Gaussian's standard deviation of 1.1 to 1.2 meV, which is four spacings of the lower half of the modes. The modes have Bose–Einstein statistics, and the structure is frozen at every temperature. Anharmonicity, the long free paths of sound waves, any electrons' heat and a film's interfaces are left out.", "known_error": "It usually reads low, and it failed its check on films. For about 55 bulk oxide glasses at room temperature, it gave a median 0.8 of the measured value, and 0.65 to 1.1 for eight in ten. About a quarter of those were measured as diffusivities, which we multiplied by our own heat capacities. For 19 oxide and nitride films the median was 0.8 too, but that range was 0.5 to 1.6, and it predicted the changes between one laboratory's films no better than assuming none. In–Zn and In–Ga–Zn oxides read 0.45 to 0.75, and no oxide of Hf or Zr could be checked. Other temperatures are nearly unchecked, and the cold values can be much lower still, as Si₃N₄'s was at 100 K.", "numerical_tests": "In tests on three to fourteen oxide cells each, other k-points, a higher cutoff or HSE06 moved the value at 300 K by under 2%. Twice the atoms moved Al₂O₃'s by 2%, and SiO₂'s by −1 ± 8%. VASP's force constants, with our own sum, agreed within 3% in two cells.", "cautions": ["Some of these results are doubtful; see the notes after them."], "at_300_k_w_per_m_k": 0.9, "its_standard_error_over_the_cells": 0.01, "by_cell_at_300_k_w_per_m_k": {"1": 0.907, "2": 0.846, "3": 0.916, "4": 0.872, "5": 0.918, "6": 0.94}, "thermal_diffusivity_at_300_k_mm2_per_s": 0.357, "by_temperature_w_per_m_k": {"100 K": 0.432, "150 K": 0.608, "200 K": 0.739, "250 K": 0.833, "300 K": 0.9, "400 K": 0.983, "500 K": 1.03, "600 K": 1.06}, "notes_on_the_results": {"cautions": ["In cell 4, some interpolated modes away from Γ are imaginary, and are left out."]}}, "minimum_thermal_conductivity": {"method": "Cahill and Pohl's formula, for comparison, with the speeds of sound from Voigt's averages of VASP's r²SCAN+rVV10 elastic constants. For those a learned potential proposed how the ions follow a strain.", "known_error": "For about 75 oxides and nitrides, the value at 300 K was a median 1.0 times the measured one, and 0.7 to 1.6 for eight in ten. Such cells' Young's moduli average about a fifth under the measured ones, so the speeds are probably a tenth low.", "longitudinal_and_transverse_speeds_km_per_s": [5.09, 2.63], "at_300_k_w_per_m_k": 0.95, "at_high_temperature_w_per_m_k": 1.1}, "thermodynamics": {"method": "Our harmonic sums over the same r²SCAN+rVV10 modes of our DFT code, at constant volume.", "known_error": "They weren't checked against measurements. They leave out anharmonicity, expansion, the glass transition and the configurational entropy.", "heat_capacity_j_per_g_k": {"100 K": 0.133, "150 K": 0.202, "200 K": 0.256, "250 K": 0.297, "300 K": 0.326, "400 K": 0.363, "500 K": 0.384, "600 K": 0.397}, "vibrational_entropy_at_300_k_j_per_k_and_mole_of_atoms": 19.7, "zero_point_energy_mev_per_atom": 67.8}, "vibrations": {"method": "Our sums over the same harmonic r²SCAN+rVV10 modes and Allen–Feldman diffusivities of our DFT code, with the cells pooled. A participation ratio is 1 where all atoms share a mode's energy equally.", "known_error": "They weren't checked against measurements. In four cells of various glasses, VASP's wavenumbers agreed within about 5 cm⁻¹ (root mean square). So small a cell describes the lowest band poorly, and overstates a localised mode's participation ratio.", "columns": ["per cent of the modes", "their mean diffusivity in mm²/s", "per cent of the conductivity at 300 K", "their mean participation ratio at Γ", "per cent of the infrared intensity at Γ, by the Born charges of every cell"], "by_wavenumber_per_cm": {"0 to 50": [1.5, 0.906, 5.1, 0.21, 0.1], "50 to 100": [7.3, 0.495, 13.2, 0.22, 0.7], "100 to 150": [9.6, 0.42, 14.4, 0.26, 1.8], "150 to 200": [8.8, 0.388, 11.9, 0.33, 3.5], "200 to 250": [8.5, 0.33, 9.5, 0.38, 5.6], "250 to 300": [7.9, 0.302, 7.7, 0.38, 11.5], "300 to 350": [7.2, 0.306, 6.7, 0.38, 15.9], "350 to 400": [7.0, 0.323, 6.4, 0.37, 14.9], "400 to 450": [7.3, 0.334, 6.5, 0.36, 13.3], "450 to 500": [7.2, 0.313, 5.5, 0.34, 10.1], "500 to 550": [6.9, 0.289, 4.5, 0.32, 8.5], "550 to 600": [5.8, 0.273, 3.2, 0.29, 5.7], "600 to 650": [3.6, 0.252, 1.7, 0.26, 2.9], "650 to 700": [3.5, 0.284, 1.6, 0.29, 1.7], "700 to 750": [3.6, 0.257, 1.3, 0.23, 1.6], "750 to 800": [2.9, 0.192, 0.7, 0.15, 1.2], "800 to 850": [1.2, 0.082, 0.1, 0.07, 0.8], "850 to 900": [0.2, 0.096, 0.0, 0.03, 0.1]}}, "dielectric_response": {"method": "Perturbation theory in r²SCAN+rVV10 by our DFT code, on a shifted 2×2×2 mesh, with the ions' part from the harmonic modes at Γ. One soft mode can dominate that part in a cell, so these are medians over every cell.", "known_error": "These weren't themselves checked against measurements. In 356 oxide cells both constants were a median 2% above those of a method in VASP, whose static constant erred by about 25% against measured oxides. That one was 1.6 to 1.8 times too high for five of nine films with much La or Zr, and only 0.4 to 0.6 of the four highest measured constants, those of Nb₂O₅, SrTa₂O₆, LaLuO₃ and a bismuth borate.", "electronic_dielectric_constant": 5.02, "static_dielectric_constant": 24.7, "mean_born_charges_e": {"Hf": 4.98, "N": -3.23, "O": -2.62, "Zr": 5.11}}, "notes_on_the_results": {"remarks": ["1 of the 6 melts showed Bragg peaks at first, and ended amorphous only when cooled again, faster."]}, "run_times": ["r²SCAN+rVV10 relaxation, perturbation theory with a field and Allen–Feldman sums in our DFT code, 6 runs (98 to 103 atoms): 651 to 880 s each on 16 vCPUs (AMD EPYC)."]}